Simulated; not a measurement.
{"material": "Co(0001) on LiCl(110) (rock salt structure)", "family": "metal films on oxides and halides", "design": {"metal": "Co(0001)", "substrate": "LiCl(110)"}, "interface": "Co(0001) on LiCl(110) (rock salt structure)", "metal_structure": "hcp", "model": "A clean film on a clean face, at 0 K. It is strained to a common cell with at least six of its atoms to a layer, and never to a smaller one or a multiple of that, even where the two lattices match, so it usually meets the face at many different sites. The work of adhesion is the work to part them, or twice the metal's surface energy if that is less. The contact angle follows from it by the Young–Dupré equation.", "method": "r²SCAN+rVV10 with PAW at 450 eV, in the DFT code. The learned potential PET-MAD searched for the face's reconstruction and the film's placing, and DFT relaxed the lowest that it found, with the ceramic's lower half held and the film's outer layers rigid. There is no dipole correction. Each material's crystal and surface energy, and an insulator's band edges, were calculated once beforehand, and aren't among this design's timed runs.", "check_against_measurements": {"summary": "The work of adhesion was compared with published wetting, mostly read at second hand (Harding 1970, Ogino 1973, Li 1992, Gladkikh 2015, and others). Nearly all is of liquid drops, whose works were divided by 0.78, the median ratio of the liquids' measured tensions to the calculated surface energies. On 46 pairs, changes were 0.73 J/m² off, against 0.84 for predicting none, but changes of substrate alone were no better than predicting none, and Fe, Co and Ni on silica came out about 1 J/m² too low. So the least change is supported only for a change of metal. A single contact angle, fitted to all pairs, does better, at 0.60. Pairs that reacted in the laboratory were left out, though some are allowed here, such as Ti on MgO. The angle was not scored, and the height and the barrier are unchecked. Three pairs that were found later, on Y₂O₃ and BaTiO₃, were missed by 0.4 to 0.6 J/m², and leave those figures nearly as they are. Only 16 of the listed crystals were compared, so the rest are unchecked, as are films of Sb, Bi and compounds.", "properties": {"work of adhesion": {"bar": "missed, with an error in a change of 0.73 J/m² where at most 0.45 was allowed, and 73% of signs right where 80% were needed", "least_change_taken_as_resolved": "0.8 J/m²"}}, "failed": {"a work of adhesion's change between two substrates": "an error in a change of 0.68 J/m², against a bar of 0.45 and 0.60 for predicting no change"}}, "warnings": ["The pair was screened for reactions by a potential with no spin, which can miss this metal's."], "work_of_adhesion_J_per_m2": 0.64, "work_to_part_J_per_m2": 0.64, "work_to_part_before_sides_relax_J_per_m2": 0.73, "work_to_part_by_PET_MAD_J_per_m2": 0.7, "given_back_as_sides_relax_J_per_m2": {"film": 0.04, "ceramic": 0.05}, "contact_angle_degrees": 138, "metal_surface_energy_J_per_m2": 2.55, "ceramic_surface_energy_mean_of_both_faces_J_per_m2": 0.5, "first_layer_above_highest_ceramic_atom_angstrom": 2.37, "first_layer_to_nearest_ceramic_atom": {"Co–Cl": {"least_angstrom": 2.49, "mean_angstrom": 3.03, "film_atoms": 20, "film_atoms_near_the_least": 7, "near_means_within_angstrom": 0.35}, "Co–Li": {"least_angstrom": 2.66, "mean_angstrom": 3.07, "film_atoms": 20, "film_atoms_near_the_least": 9, "near_means_within_angstrom": 0.35}}, "in_the_top_angstrom_of_a_cell_of_the_bare_face": "1 Cl and 1 Li", "area_angstrom2": 109.5, "film_principal_strains": [0.0306, 0.0098], "angle_as_laid_between_film_shortest_in_plane_bond_and_face_shortest_repeat_degrees": 5.8, "k_mesh": [3, 2, 1], "electron_barrier_with_HSE06_edges_eV": 3.56, "ceramic_HSE06_gap_on_its_mesh_eV": 7.91, "barrier_range_over_the_middle_atoms_eV": 0.33, "barrier_definition": "The bulk's HSE06 conduction edge, lined up on the electrostatic potential at the slab's middle atoms, less the slab's r²SCAN+rVV10 Fermi level. The range is the span of those atoms' line-ups. That span is between single sites of a thin, relaxed slab, and isn't the mean's error. In 173 test designs the innermost atoms alone moved the mean by at most about 0.25 eV.", "bulk_HSE06_and_r2SCAN_edges_seconds_on_16_CPUs": 10, "crystals": ["LiCl is indexed in Fm-3m, with a = 5.080 Å, as DFT relaxed it. It started from the Crystallography Open Database's entry 1010326, which PET-MAD relaxed first."], "structure_relaxed_by_PET_MAD": {"cell_angstrom": [[7.184, 5.08, 0.0], [-7.184, 10.16, 0.0], [0.0, 0.0, 26.319]], "elements": ["Cl", "Cl", "Cl", "Cl", "Cl", "Cl", "Li", "Li", "Li", "Li", "Li", "Li", "Cl", "Cl", "Cl", "Cl", "Cl", "Cl", "Li", "Li", "Li", "Li", "Li", "Li", "Cl", "Cl", "Cl", "Cl", "Cl", "Cl", "Li", "Li", "Li", "Li", "Li", "Li", "Cl", "Cl", "Cl", "Cl", "Cl", "Cl", "Li", "Li", "Li", "Li", "Li", "Li", "Cl", "Cl", "Cl", "Cl", "Cl", "Cl", "Li", "Li", "Li", "Li", "Li", "Li", "Co", "Co", "Co", "Co", "Co", "Co", "Co", "Co", "Co", "Co", "Co", "Co", "Co", "Co", "Co", "Co", "Co", "Co", "Co", "Co", "Co", "Co", "Co", "Co", "Co", "Co", "Co", "Co", "Co", "Co", "Co", "Co", "Co", "Co", "Co", "Co", "Co", "Co", "Co", "Co", "Co", "Co", "Co", "Co", "Co", "Co", "Co", "Co", "Co", "Co", "Co", "Co", "Co", "Co", "Co", "Co", "Co", "Co", "Co", "Co", "Co", "Co", "Co", "Co", "Co", "Co", "Co", "Co", "Co", "Co", "Co", "Co", "Co", "Co", "Co", "Co", "Co", "Co", "Co", "Co"], "positions_angstrom": [[-3.6, 7.617, 5.5], [3.584, 2.537, 5.5], [-0.008, 2.537, 5.5], [-0.008, 7.617, 5.5], [-0.008, 12.697, 5.5], [3.584, 7.617, 5.5], [3.587, 10.146, 5.786], [-3.597, 10.146, 5.786], [-0.005, 15.226, 5.786], [-0.005, 5.066, 5.786], [-0.005, 10.146, 5.786], [3.587, 5.066, 5.786], [-1.802, 5.078, 7.337], [-1.802, 10.158, 7.337], [-5.394, 10.158, 7.337], [1.79, 5.078, 7.337], [1.79, 10.158, 7.337], [5.382, 5.078, 7.337], [-1.813, 7.612, 7.188], [-1.813, 12.692, 7.188], [1.779, 2.533, 7.188], [1.779, 7.612, 7.188], [1.779, 12.692, 7.188], [5.371, 7.612, 7.188], [-3.592, 7.62, 9.146], [3.592, 2.54, 9.146], [-0.0, 2.54, 9.146], [0.0, 7.62, 9.146], [0.0, 12.7, 9.146], [3.592, 7.62, 9.146], [-3.592, 5.08, 9.146], [-3.592, 10.16, 9.146], [0.0, 0.0, 9.146], [0.0, 5.08, 9.146], [0.0, 10.16, 9.146], [3.592, 5.08, 9.146], [-1.825, 5.076, 11.002], [-1.776, 10.18, 10.996], [-5.404, 10.106, 10.975], [1.789, 5.083, 10.92], [1.777, 10.215, 11.012], [5.416, 5.055, 11.018], [-1.797, 7.61, 10.906], [-1.859, 12.713, 10.836], [1.787, 2.552, 10.866], [1.8, 7.604, 10.877], [1.852, 12.71, 10.819], [5.371, 7.611, 10.91], [-3.617, 7.723, 12.785], [3.536, 2.545, 12.654], [0.097, 2.574, 12.692], [0.009, 7.564, 12.737], [-0.066, 12.616, 13.147], [3.466, 7.575, 12.723], [3.572, 10.207, 12.705], [-3.612, 10.206, 12.686], [0.075, 15.367, 12.695], [0.071, 5.088, 12.68], [0.002, 10.019, 12.7], [3.499, 5.056, 12.677], [3.241, 18.059, 14.901], [-0.38, 15.524, 15.153], [-2.832, 15.272, 15.104], [1.807, 20.105, 15.029], [0.663, 17.796, 14.924], [-1.792, 17.535, 15.085], [-4.254, 17.283, 14.924], [0.327, 22.088, 14.912], [-0.756, 19.83, 15.1], [-3.2, 19.582, 15.12], [-5.714, 19.368, 15.057], [-1.089, 24.176, 15.045], [-2.166, 21.781, 15.066], [-4.633, 21.533, 15.065], [-7.181, 21.317, 15.003], [-2.524, 26.125, 15.067], [-3.603, 23.868, 14.922], [-6.114, 23.705, 15.0], [-1.446, 13.283, 15.024], [2.148, 15.746, 15.043], [-2.781, 13.778, 16.868], [0.854, 16.394, 16.904], [-1.704, 16.11, 16.957], [-4.227, 15.86, 16.882], [1.909, 18.618, 16.837], [-0.584, 18.37, 16.915], [-3.145, 18.093, 16.923], [-5.643, 17.838, 16.855], [0.478, 20.704, 16.87], [-2.049, 20.424, 16.934], [-4.579, 20.162, 16.917], [-7.084, 19.924, 16.871], [-0.948, 22.694, 16.895], [-3.483, 22.458, 16.913], [-6.001, 22.198, 16.906], [-8.515, 21.935, 16.911], [-2.436, 24.705, 16.868], [-4.919, 24.462, 16.849], [-0.247, 14.043, 16.928], [3.336, 16.63, 16.884], [3.226, 18.048, 18.815], [-0.366, 15.509, 18.815], [-2.88, 15.255, 18.815], [1.789, 20.08, 18.815], [0.712, 17.795, 18.815], [-1.803, 17.541, 18.815], [-4.317, 17.287, 18.815], [0.352, 22.112, 18.815], [-0.725, 19.826, 18.815], [-3.24, 19.572, 18.815], [-5.754, 19.318, 18.815], [-1.084, 24.144, 18.815], [-2.162, 21.858, 18.815], [-4.676, 21.604, 18.815], [-7.191, 21.35, 18.815], [-2.521, 26.176, 18.815], [-3.599, 23.89, 18.815], [-6.113, 23.636, 18.815], [-1.444, 13.223, 18.815], [2.148, 15.763, 18.815], [-2.761, 13.815, 20.818], [0.831, 16.355, 20.818], [-1.683, 16.101, 20.818], [-4.197, 15.847, 20.818], [1.909, 18.641, 20.818], [-0.605, 18.387, 20.818], [-3.12, 18.133, 20.818], [-5.634, 17.879, 20.818], [0.472, 20.673, 20.818], [-2.042, 20.419, 20.818], [-4.557, 20.165, 20.818], [-7.071, 19.911, 20.818], [-0.965, 22.705, 20.818], [-3.479, 22.451, 20.818], [-5.993, 22.197, 20.818], [-8.508, 21.943, 20.818], [-2.401, 24.737, 20.818], [-4.916, 24.483, 20.818], [-0.246, 14.069, 20.818], [3.346, 16.609, 20.818]]}, "structure_relaxed_by_DFT": {"cell_angstrom": [[7.184, 5.08, 0.0], [-7.184, 10.16, 0.0], [0.0, 0.0, 26.319]], "elements": ["Cl", "Cl", "Cl", "Cl", "Cl", "Cl", "Li", "Li", "Li", "Li", "Li", "Li", "Cl", "Cl", "Cl", "Cl", "Cl", "Cl", "Li", "Li", "Li", "Li", "Li", "Li", "Cl", "Cl", "Cl", "Cl", "Cl", "Cl", "Li", "Li", "Li", "Li", "Li", "Li", "Cl", "Cl", "Cl", "Cl", "Cl", "Cl", "Li", "Li", "Li", "Li", "Li", "Li", "Cl", "Cl", "Cl", "Cl", "Cl", "Cl", "Li", "Li", "Li", "Li", "Li", "Li", "Co", "Co", "Co", "Co", "Co", "Co", "Co", "Co", "Co", "Co", "Co", "Co", "Co", "Co", "Co", "Co", "Co", "Co", "Co", "Co", "Co", "Co", "Co", "Co", "Co", "Co", "Co", "Co", "Co", "Co", "Co", "Co", "Co", "Co", "Co", "Co", "Co", "Co", "Co", "Co", "Co", "Co", "Co", "Co", "Co", "Co", "Co", "Co", "Co", "Co", "Co", "Co", "Co", "Co", "Co", "Co", "Co", "Co", "Co", "Co", "Co", "Co", "Co", "Co", "Co", "Co", "Co", "Co", "Co", "Co", "Co", "Co", "Co", "Co", "Co", "Co", "Co", "Co", "Co", "Co"], "positions_angstrom": [[-3.6, 7.617, 5.5], [3.584, 2.537, 5.5], [-0.008, 2.537, 5.5], [-0.008, 7.617, 5.5], [-0.008, 12.697, 5.5], [3.584, 7.617, 5.5], [3.587, 10.146, 5.786], [-3.597, 10.146, 5.786], [-0.005, 15.226, 5.786], [-0.005, 5.066, 5.786], [-0.005, 10.146, 5.786], [3.587, 5.066, 5.786], [-1.802, 5.078, 7.337], [-1.802, 10.158, 7.337], [-5.394, 10.158, 7.337], [1.79, 5.078, 7.337], [1.79, 10.158, 7.337], [5.382, 5.078, 7.337], [-1.813, 7.612, 7.188], [-1.813, 12.692, 7.188], [1.779, 2.533, 7.188], [1.779, 7.612, 7.188], [1.779, 12.692, 7.188], [5.371, 7.612, 7.188], [-3.592, 7.62, 9.146], [3.592, 2.54, 9.146], [0.0, 2.54, 9.146], [0.0, 7.62, 9.146], [0.0, 12.7, 9.146], [3.592, 7.62, 9.146], [-3.592, 5.08, 9.146], [-3.592, 10.16, 9.146], [0.0, 0.0, 9.146], [0.0, 5.08, 9.146], [0.0, 10.16, 9.146], [3.592, 5.08, 9.146], [-1.793, 5.093, 10.93], [-1.793, 10.148, 10.93], [-5.396, 10.119, 10.939], [1.815, 5.105, 10.935], [1.798, 10.175, 10.919], [5.399, 5.073, 10.98], [-1.789, 7.614, 10.912], [-1.789, 12.697, 10.943], [1.799, 2.542, 10.908], [1.814, 7.63, 10.919], [1.796, 12.69, 10.919], [5.392, 7.622, 10.955], [-3.582, 7.614, 12.695], [3.576, 2.491, 12.59], [0.052, 2.584, 12.604], [0.011, 7.632, 12.635], [0.031, 12.608, 12.751], [3.568, 7.694, 12.674], [3.588, 10.209, 12.589], [-3.598, 10.148, 12.609], [0.044, 15.278, 12.627], [0.038, 5.128, 12.602], [0.003, 10.095, 12.591], [3.553, 5.03, 12.636], [3.236, 18.074, 15.03], [-0.39, 15.534, 15.238], [-2.867, 15.267, 15.218], [1.789, 20.098, 15.157], [0.673, 17.806, 15.05], [-1.806, 17.533, 15.162], [-4.296, 17.275, 15.044], [0.328, 22.127, 15.028], [-0.74, 19.832, 15.191], [-3.244, 19.551, 15.159], [-5.757, 19.346, 15.142], [-1.088, 24.166, 15.122], [-2.181, 21.832, 15.13], [-4.678, 21.599, 15.126], [-7.214, 21.398, 15.091], [-2.539, 26.178, 15.163], [-3.618, 23.895, 15.03], [-6.156, 23.681, 15.076], [-1.447, 13.267, 15.144], [2.116, 15.763, 15.167], [-2.796, 13.786, 17.043], [0.821, 16.377, 17.051], [-1.714, 16.102, 17.09], [-4.237, 15.852, 17.045], [1.887, 18.618, 17.001], [-0.618, 18.366, 17.038], [-3.16, 18.103, 17.029], [-5.661, 17.851, 16.985], [0.445, 20.684, 17.036], [-2.08, 20.416, 17.052], [-4.587, 20.166, 17.041], [-7.099, 19.917, 17.026], [-0.975, 22.692, 17.005], [-3.499, 22.462, 17.003], [-6.011, 22.198, 17.0], [-8.523, 21.937, 17.031], [-2.434, 24.723, 17.018], [-4.933, 24.471, 17.018], [-0.262, 14.052, 17.053], [3.325, 16.627, 17.019], [3.237, 18.067, 19.064], [-0.355, 15.527, 19.064], [-2.869, 15.273, 19.064], [1.8, 20.099, 19.064], [0.723, 17.813, 19.064], [-1.792, 17.559, 19.064], [-4.306, 17.305, 19.064], [0.363, 22.131, 19.064], [-0.714, 19.845, 19.064], [-3.229, 19.591, 19.064], [-5.743, 19.337, 19.064], [-1.073, 24.163, 19.064], [-2.151, 21.877, 19.064], [-4.665, 21.623, 19.064], [-7.18, 21.369, 19.064], [-2.51, 26.195, 19.064], [-3.588, 23.909, 19.064], [-6.102, 23.655, 19.064], [-1.433, 13.241, 19.064], [2.159, 15.781, 19.064], [-2.75, 13.834, 21.067], [0.842, 16.374, 21.067], [-1.672, 16.12, 21.067], [-4.186, 15.866, 21.067], [1.92, 18.66, 21.067], [-0.594, 18.406, 21.067], [-3.109, 18.152, 21.067], [-5.623, 17.898, 21.067], [0.483, 20.692, 21.067], [-2.031, 20.438, 21.067], [-4.546, 20.184, 21.067], [-7.06, 19.93, 21.067], [-0.954, 22.724, 21.067], [-3.468, 22.47, 21.067], [-5.982, 22.216, 21.067], [-8.497, 21.962, 21.067], [-2.39, 24.755, 21.067], [-4.905, 24.501, 21.067], [-0.235, 14.088, 21.067], [3.357, 16.628, 21.067]]}, "run_times": ["search of a film's placings with PET-MAD (140 atoms): 88 s on 16 vCPUs (AMD EPYC).", "r²SCAN+rVV10 relaxation of a slab (140 atoms): 514 s on 60 vCPUs (AMD EPYC).", "r²SCAN+rVV10 relaxation of a slab, 4 runs (60 to 80 atoms): 25 to 691 s each on 16 vCPUs (AMD EPYC).", "r²SCAN+rVV10 levels of a slab (140 atoms): 125 s on 60 vCPUs (AMD EPYC)."]}